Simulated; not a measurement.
{"formula": "Zn4P6N12S", "space_group": "I-43m", "property": "point defect", "of": {"defect": "C on N's site"}, "method": {"name": "HSE06 supercell at one k-point, with the atoms held where r²SCAN left them after a search in PBEsol, and corrected for its size", "program": "VASP 6.6.1, with our DFT code for the band gap and the permittivities, and pydefect 0.10.1 for the correction"}, "notes": ["Charges from +1 to −1 were calculated, in a supercell of 92 atoms whose images lie 11.6 Å apart. There, at one mean-value k-point, away from Γ, VASP relaxed eight defect structures with PBEsol, and then, with r²SCAN, the best at each charge that the defect held. A relaxation stops, often at its first step in the second functional, once it is predicted to gain under 4 meV more in the first or 8 meV in the second, and that gain is counted. One that runs out of steps may have up to 50 meV left. The size correction (after Kumagai and Oba) uses a static permittivity of 8.1.", "Only the nearest neighbours are listed, so longer bonds may be left out.", "The remaining notes are on the crystal's structure and ground state.", "The gap in r²SCAN is typically 20 to 30% too narrow, by our tests."], "caution": "Some of these results are doubtful; see the notes after them.", "values": {"host_band_gap_eV": 5.83, "stable_charges": [1, 0, -1], "transition_levels": [{"charges": "+1/0", "above_valence_band_eV": 0.26, "below_conduction_band_eV": 5.56}, {"charges": "0/-1", "above_valence_band_eV": 2.4, "below_conduction_band_eV": 3.42}]}, "structure": {"cell": {"a": 8.176}, "sites": [["Zn", "8c", 0.1658, 0.1658, 0.1658], ["P", "12d", 0.25, 0.5, 0], ["N", "24g", 0.1401, 0.1401, 0.41], ["S", "2a", 0, 0, 0]], "relaxed_in": "r²SCAN", "starting_structure": "a calculated one from the Materials Project"}, "ground_state": {"method": "r²SCAN", "program": "our DFT code", "energy_above_hull_meV_per_atom": 0, "magnetic_order": "none"}, "notes_on_the_results": {"notes": ["VASP then ran HSE06 on three of the defect's structures and on the perfect cell, with the atoms held. Those are the states that were stable in r²SCAN or might become so, and the hybrid hasn't tested any other charge. The valence-band top is the perfect cell's highest level, moved by r²SCAN's step from its k-point to the true top, and the gap of 5.8 eV is HSE06's by our DFT code.", "As the Fermi level rises through the gap, the defect's charge goes from +1 to 0, then −1. (+1/0) lies 0.26 eV above the valence-band top and 5.56 eV below the conduction-band bottom. (0/−1) lies 2.40 eV above the valence-band top and 3.42 eV below the conduction-band bottom.", "Counting from the valence-band top, the study from r²SCAN's energies, in the same gap, has (+1/0) at 0.53 eV; (0/−1) at 2.51 eV.", "At a charge of −1, it has 2 P at 1.65 Å and 1 Zn at 1.94 Å, where N had 2 P at 1.63 Å and 1 Zn at 2.02 Å. At a charge of 0, with one unpaired electron and 71% of the atoms' spin on one C, it has 2 P at 1.73 Å and 1 Zn at 1.98 Å, where N had 2 P at 1.63 Å and 1 Zn at 2.02 Å. At a charge of +1, it has 2 P at 1.75 Å and 1 Zn at 2.00 Å, where N had 2 P at 1.63 Å and 1 Zn at 2.02 Å.", "At a charge of +1, HSE06 leaves a force of 0.8 eV/Å, net of any in the perfect cell, on an atom, so that state might gain up to some tenths of an eV by relaxing.", "HSE06 often makes so wide a gap too narrow, by a few tenths of an eV or, in the widest, by over 2 eV, so levels may lie further from one edge or both than is given, and one just inside the true gap may be missed."], "on_the_method": {"known_error": "Only two deep acceptors' levels were checked, which were 0.06 and 0.13 eV deeper than measured."}}, "run_times": {"this_property": ["Our DFT code, r²SCAN single point (23 atoms, 32 k-points): 10 s on 4 vCPUs (AMD EPYC).", "Our DFT code, HSE06 single point with band energies (23 atoms, 3×3×3 k-mesh, bands at 4 k-points): 62 s on 16 vCPUs (AMD EPYC).", "Our DFT code, r²SCAN single point with band energies (23 atoms, 4×4×4 k-mesh, bands at 4 k-points): 13 s on 4 vCPUs (AMD EPYC).", "Our DFT code, r²SCAN DFPT Γ-point phonons, permittivity and Born charges with their ground state (23 atoms, 32 k-points, further k-points of its own for the field's response): 43 s on 16 vCPUs (AMD EPYC).", "pydefect, finite-size charge corrections, 10 runs: 2 s each on 4 vCPUs, summing to 20 s.", "Its runs, timed or not, include those on the perfect crystal, and the semilocal search for the defect's structures."]}}